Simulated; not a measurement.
{"formula": "La3NSe3", "space_group": "Pnma", "property": "dielectric response", "method": {"name": "r²SCAN perturbation theory for the field, and r²SCAN+rVV10 finite displacements for the vibrations, at 0 K", "program": "dft", "known_error": "In our tests against measurements, in r²SCAN, electronic permittivities of main-group and closed-shell compounds were typically 4% too high (65 crystals), and static ones under 20 were 4% off (85, mostly measured at room temperature)."}, "notes": ["In our tests on crystals that have gaps under 1.5 eV and no Pb or Bi, the electronic permittivity was up to 40% off.", "The indices and the reflectance, at normal incidence, hold well below the gap and above the vibrations, and the polarisability is by Clausius and Mossotti's relation. A single permittivity is a mean over directions, and the single index and the reflectance follow from the mean electronic permittivity. The principal indices are listed lowest first, and the birefringence is their spread.", "Tensors have x along a and y in the plane of a and b, and a Born tensor is that of the atom at its site's listed position, with a row for each direction of the field. An element's sites are numbered in the structure's order.", "The listed frequencies are harmonic, at Γ and transverse, with each degenerate set given once. Stability away from Γ wasn't calculated.", "The remaining notes are on the crystal's structure and ground state.", "The gap in r²SCAN+rVV10 is typically 20 to 30% too narrow, by our tests."], "caution": "Some of these results are doubtful; see the notes after them.", "structure": {"cell": {"a": 12.778, "b": 4.253, "c": 13.566}, "sites": [["La", "4c", 0.0322, 0.25, 0.1553], ["La", "4c", 0.0866, 0.25, 0.6288], ["La", "4c", 0.2204, 0.25, 0.8686], ["N", "4c", 0.0531, 0.25, 0.7966], ["Se", "4c", 0.0808, 0.25, 0.3924], ["Se", "4c", 0.2676, 0.25, 0.2001], ["Se", "4c", 0.3621, 0.25, 0.5039]], "relaxed_in": "r²SCAN+rVV10", "starting_structure": "a guess, made by putting other elements into another crystal's structure, and relaxing or resizing it with learned potentials"}, "values": {"static_permittivity": 19.4, "electronic_permittivity": 7.0, "ionic_permittivity": 12.4, "refractive_index": 2.65, "principal_refractive_indices": [2.635, 2.651, 2.651], "birefringence": 0.016, "reflectance_below_the_gap": 0.204, "electronic_polarisability_Å3_per_formula_unit": 29.3, "static_permittivity_tensor": [[18.2, 0, 0], [0, 21.7, 0], [0, 0, 18.4]], "electronic_permittivity_tensor": [[7.03, 0, 0], [0, 7.03, 0], [0, 0, 6.95]], "born_charges_e": [{"site": "La1", "mean": 4.09, "tensor": [[4.11, 0, -0.03], [0, 4.47, 0], [-0.29, 0, 3.68]]}, {"site": "La2", "mean": 4.02, "tensor": [[3.57, 0, 0.41], [0, 3.96, 0], [0.11, 0, 4.52]]}, {"site": "La3", "mean": 3.9, "tensor": [[4.01, 0, 0.24], [0, 4.26, 0], [0.29, 0, 3.44]]}, {"site": "N", "mean": -3.95, "tensor": [[-3.64, 0, -0.11], [0, -4.19, 0], [0.15, 0, -4.02]]}, {"site": "Se1", "mean": -2.72, "tensor": [[-3.03, 0, -0.16], [0, -2.61, 0], [-0.25, 0, -2.53]]}, {"site": "Se2", "mean": -2.69, "tensor": [[-2.79, 0, 0.09], [0, -3.06, 0], [-0.02, 0, -2.22]]}, {"site": "Se3", "mean": -2.65, "tensor": [[-2.23, 0, -0.12], [0, -2.83, 0], [-0.31, 0, -2.88]]}], "infrared_active_frequencies_cm-1": [40, 49, 56, 74, 84, 90, 96, 110, 110, 111, 116, 120, 121, 124, 125, 137, 137, 138, 151, 154, 162, 165, 168, 171, 177, 200, 201, 308, 400, 419, 446, 468], "permittivity_that_each_adds": [0.31, 0.06, 0.06, 0.39, 0.41, 0.31, 0.73, 0.77, 1.0, 0.35, 0.42, 0.18, 0.02, 0.69, 0.64, 0.0, 1.59, 0.1, 0.98, 0.02, 0.34, 0.46, 0.2, 0.03, 0.01, 0.0, 0.09, 1.17, 0.33, 0.47, 0.18, 0.12], "other_optical_frequencies_cm-1": [35, 41, 45, 48, 50, 66, 70, 70, 73, 80, 87, 89, 89, 91, 95, 101, 104, 112, 119, 120, 123, 124, 128, 128, 128, 131, 137, 138, 140, 140, 141, 147, 150, 150, 150, 152, 163, 166, 170, 182, 185, 195, 306, 308, 311, 397, 427, 458, 487], "highest_polar_longitudinal_frequency_cm-1": 497}, "ground_state": {"method": "r²SCAN+rVV10", "program": "dft", "energy_above_hull_meV_per_atom": 0, "magnetic_order": "none"}, "notes_on_the_results": {"notes": ["The least direct gap is only 1.48 eV in r²SCAN+rVV10, whose gaps are usually too narrow, so the electronic permittivity and the figures that grow with it may be too large. In our tests r²SCAN's ε∞ was 7% above measurement in GaAs, but 29% in Cu₂O, whose band edge has d states.", "Of the 12.4 that the ions add to the mean permittivity, 1.59 comes from the vibration at 137 cm⁻¹ (kinetic energy 68% Se and 32% La), 1.17 from that at 308 cm⁻¹ (98% N) and 1.00 from that at 110 cm⁻¹ (56% Se and 44% La). The lowest vibration that adds 0.1 or more is at 40 cm⁻¹ (54% Se and 45% La), and adds 0.31. The polar vibrations' mean frequency, weighted by what each adds and taken over inverse squares, is 112 cm⁻¹.", "The lowest optical vibration's kinetic energy is 65% La and 33% Se, and the highest one's 94% N.", "The structure's symmetry forbids piezoelectricity.", "The remaining notes are on the crystal's structure and ground state.", "Learned potentials relaxed some other structures of this formula and put them higher, and DFT didn't calculate them, so one may still be lower."]}, "run_times": {"this_property": ["r²SCAN+rVV10 finite-difference Γ-point phonons with their ground state (28 atoms, 32 k-points): 15 min on 16 vCPUs (Intel Xeon).", "r²SCAN DFPT permittivity and Born charges with their ground state (28 atoms, 32 k-points, further k-points of its own for the field's response): 2.5 min on 16 vCPUs (Intel Xeon).", "Together these used 4.7 vCPU-hours."]}}